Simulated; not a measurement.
{"material": "amorphous Ta₈₇La₇Hf₆ oxide", "family": "optical oxide films and glasses", "design": {"base": "Ta", "second": "Hf", "second_percent": 6, "third": "La", "third_percent": 7, "fourth": null, "fourth_percent": 0}, "nominal_atomic_percent": {"Hf": 1.76, "La": 2.06, "O": 70.59, "Ta": 25.59}, "method": "One cell of this glass, which learned potentials quenched from the melt and DFT then relaxed. One cell's values scatter about the glass's. Springs kept the hot anions from pairing. So fast a quench leaves more disorder than a real glass has, and the composition may really crystallise or unmix. VASP then calculated the cells in r²SCAN+rVV10 at one k-point, without spin. A learned potential proposes how the ions follow a strain or a field, and directions in which it slides are pinned. That can leave one cell's modulus a fifth too high. The moduli are Voigt's averages, an upper bound. Neighbours are counted within 1.32 times the cation's usual distance to its three nearest anions, and their means are over the cations. The mean bond length averages each kind of bond's median. The formation energy is from the elements' crystals and molecules, with no correction. The electrons' responses are plain r²SCAN's. The spectrum is of independent electrons on a finer mesh, with the empty bands raised by HSE06's shift. Tauc's line is fitted where α is 30,000 to 200,000 per cm, and no gap is given where it ends well below the cells' lowest transitions. The index is at 633 nm, from ε∞ in a finite field, with that spectrum's dispersion.", "check_against_measurements": {"summary": "Against measurements on dense films and bulk glasses of oxides and oxynitrides, this method's mean error, and its root-mean-square error in a change, were: density 1% low and 5% (45 cases); Young's modulus 18% low and 21% (29 cases); index 1% high and 3% (34 cases); dielectric constant κ 3% low and 37% (76 cases); Tauc gap 13% low and 23% (31 cases, and 1 with no value). Over amorphous materials of all sorts, they were 1% high and 2% for 50 bond lengths, and 1% high and 13% for 53 coordination numbers. No formation energy or thermal conductivity was compared.", "properties": {"density": {"bar": "met", "least_change_taken_as_resolved": "12%"}, "Young's modulus": {"bar": "missed, with an error in a change of 21% (23% among films), against a bar of 11% and 64% for predicting no change", "least_change_taken_as_resolved": "26%"}, "refractive index": {"bar": "missed, with an error in a change of 4.1% among films, against a bar of 3.5% and 19% for predicting no change", "least_change_taken_as_resolved": "7%"}, "dielectric constant κ": {"bar": "missed, with an error in a change of 37% (45% among films), against a bar of 15% and 90% for predicting no change", "least_change_taken_as_resolved": "57%"}, "Tauc gap": {"bar": "missed, with an error in a change of 23%, against a bar of 9% and 39% for predicting no change", "least_change_taken_as_resolved": "26%"}, "mean bond length": {"bar": "missed, with an error in a change of 2.7% among films, against a bar of 2% and 22% for predicting no change", "least_change_taken_as_resolved": "4%"}, "mean coordination number": {"bar": "missed, with an error in a change of 13% (15% among films), against a bar of 10% and 69% for predicting no change", "least_change_taken_as_resolved": "17%"}}}, "atoms_in_the_cell": {"Hf": 1, "La": 2, "O": 70, "Ta": 26}, "density_g_per_cm3": 7.527, "youngs_modulus_gpa": 72.161, "mean_coordination": 5.621, "mean_bond_length_angstrom": 2.005, "formation_energy_ev_per_atom": -3.091, "static_dielectric_constant": 20.028, "refractive_index": 2.103, "tauc_gap_ev": 4.682, "bulk_modulus_gpa": 71.761, "shear_modulus_gpa": 27.079, "electronic_dielectric_constant": 4.245, "hse06_gap_between_levels_at_gamma_ev": 4.709, "failures": [], "structure_from_the_learned_potential": {"cubic_cell_side_angstrom": 11.179, "positions_angstrom": {"Hf": [[9.457, 3.854, 8.778]], "La": [[5.242, 0.073, 1.404], [10.959, 6.217, 5.047]], "O": [[6.664, 8.137, 5.91], [1.554, 2.134, 10.827], [5.571, 4.026, 6.154], [11.013, 6.707, 10.21], [6.836, 6.344, 2.458], [2.366, 10.27, 5.519], [8.176, 8.323, 9.065], [6.042, 1.381, 10.683], [7.82, 3.015, 9.772], [10.54, 6.882, 7.214], [8.602, 4.18, 6.841], [0.119, 4.342, 8.029], [9.236, 8.546, 0.358], [10.913, 0.138, 6.482], [6.588, 5.838, 7.524], [5.058, 5.609, 9.528], [8.581, 11.032, 0.688], [1.499, 9.898, 3.172], [6.49, 9.206, 1.211], [0.429, 3.607, 5.413], [9.685, 2.036, 7.899], [10.5, 0.308, 10.164], [5.582, 8.292, 8.943], [7.091, 11.087, 3.409], [5.233, 6.103, 4.617], [3.805, 0.435, 3.695], [0.619, 5.539, 1.28], [4.1, 9.072, 6.924], [8.113, 4.061, 1.289], [11.008, 8.673, 5.326], [3.669, 9.449, 1.977], [3.953, 7.291, 0.292], [7.296, 1.448, 7.056], [9.43, 1.942, 4.888], [2.761, 8.501, 9.507], [8.431, 6.091, 4.763], [9.198, 6.419, 1.652], [6.927, 6.788, 11.05], [1.086, 1.783, 8.217], [1.008, 1.376, 3.846], [5.056, 0.105, 8.334], [2.258, 10.813, 8.431], [4.146, 6.388, 6.965], [2.036, 5.627, 4.549], [9.782, 2.059, 2.288], [4.328, 10.116, 10.659], [1.128, 3.184, 2.239], [2.511, 4.677, 10.763], [8.134, 8.537, 3.336], [2.948, 4.156, 7.537], [1.844, 10.628, 11.135], [2.327, 1.823, 6.06], [5.255, 9.475, 4.383], [10.455, 9.23, 9.086], [5.423, 4.085, 0.49], [10.095, 4.526, 3.423], [8.67, 5.84, 9.093], [3.672, 5.431, 2.028], [8.329, 10.45, 5.827], [3.463, 1.821, 1.542], [7.297, 3.933, 4.106], [7.848, 11.088, 9.204], [10.944, 7.645, 2.895], [10.57, 3.773, 10.613], [7.019, 1.813, 1.78], [3.685, 3.416, 3.979], [5.353, 2.979, 8.566], [1.17, 8.297, 0.806], [3.328, 7.872, 4.479], [9.78, 10.709, 3.285]], "Ta": [[11.004, 9.328, 3.674], [4.112, 5.461, 0.105], [3.675, 5.3, 3.868], [7.223, 9.518, 4.617], [4.799, 7.704, 5.794], [4.8, 4.661, 7.721], [7.323, 4.913, 5.796], [6.842, 6.908, 9.194], [2.781, 1.945, 3.195], [0.945, 3.82, 0.411], [9.093, 1.002, 6.457], [6.909, 3.009, 0.275], [3.311, 9.688, 3.874], [10.853, 2.754, 3.744], [1.588, 0.249, 6.702], [9.956, 7.378, 8.824], [2.868, 8.92, 0.224], [8.538, 0.645, 2.332], [1.349, 3.315, 7.094], [7.6, 7.806, 1.436], [4.157, 9.555, 8.761], [8.216, 5.094, 2.89], [9.096, 10.121, 10.152], [6.355, 1.342, 8.723], [1.135, 0.598, 9.899], [10.878, 7.088, 0.922]]}}, "structure_relaxed_by_dft": {"cubic_cell_side_angstrom": 11.148, "positions_angstrom": {"Hf": [[9.429, 3.894, 8.708]], "La": [[5.225, 0.108, 1.422], [10.861, 6.133, 5.096]], "O": [[6.732, 8.105, 5.921], [1.588, 2.085, 10.826], [5.555, 3.941, 6.199], [11.018, 6.697, 10.193], [6.787, 6.324, 2.431], [2.341, 10.135, 5.534], [8.156, 8.359, 9.068], [6.051, 1.356, 10.641], [7.812, 3.017, 9.691], [10.541, 6.921, 7.234], [8.558, 4.281, 6.797], [0.124, 4.375, 7.939], [9.231, 8.523, 0.364], [10.866, 0.148, 6.435], [6.519, 5.863, 7.484], [5.046, 5.627, 9.506], [8.522, 11.012, 0.66], [1.491, 9.722, 3.217], [6.473, 9.2, 1.208], [0.429, 3.549, 5.351], [9.692, 2.109, 7.798], [10.422, 0.381, 10.128], [5.578, 8.323, 8.947], [7.073, 11.068, 3.413], [5.368, 6.008, 4.7], [3.761, 0.403, 3.73], [0.583, 5.471, 1.281], [4.088, 9.001, 6.908], [8.122, 4.043, 1.232], [10.888, 8.638, 5.341], [3.673, 9.44, 1.99], [4.015, 7.306, 0.317], [7.267, 1.511, 7.002], [9.372, 1.902, 4.789], [2.756, 8.442, 9.502], [8.372, 6.075, 4.678], [9.15, 6.381, 1.635], [6.906, 6.771, 11.019], [1.099, 1.752, 8.191], [1.002, 1.312, 3.797], [5.024, 0.116, 8.266], [2.244, 10.746, 8.418], [4.06, 6.329, 6.893], [1.964, 5.656, 4.551], [9.789, 2.051, 2.19], [4.264, 10.148, 10.629], [1.163, 3.17, 2.26], [2.532, 4.663, 10.753], [8.164, 8.525, 3.309], [2.925, 4.088, 7.526], [1.737, 10.525, 11.128], [2.317, 1.765, 5.994], [5.269, 9.447, 4.445], [10.464, 9.266, 9.085], [5.423, 4.086, 0.501], [10.042, 4.481, 3.386], [8.638, 5.872, 9.06], [3.672, 5.468, 2.071], [8.307, 10.432, 5.834], [3.504, 1.863, 1.615], [7.251, 3.891, 4.067], [7.834, 11.112, 9.117], [10.89, 7.528, 2.93], [10.59, 3.762, 10.519], [7.006, 1.829, 1.773], [3.619, 3.519, 4.029], [5.302, 2.982, 8.601], [1.225, 8.185, 0.894], [3.494, 7.727, 4.361], [9.773, 10.68, 3.218]], "Ta": [[10.913, 9.235, 3.671], [4.128, 5.467, 0.152], [3.65, 5.427, 3.923], [7.23, 9.501, 4.605], [4.871, 7.663, 5.799], [4.755, 4.66, 7.725], [7.211, 4.928, 5.728], [6.818, 6.909, 9.165], [2.776, 1.994, 3.258], [0.97, 3.791, 0.396], [9.052, 1.026, 6.408], [6.904, 2.998, 0.239], [3.306, 9.647, 3.883], [10.831, 2.724, 3.683], [1.571, 0.205, 6.679], [9.95, 7.414, 8.837], [2.866, 8.893, 0.241], [8.519, 0.662, 2.317], [1.327, 3.276, 7.056], [7.58, 7.788, 1.433], [4.12, 9.543, 8.738], [8.18, 5.059, 2.858], [9.044, 10.127, 10.113], [6.321, 1.363, 8.672], [1.108, 0.57, 9.882], [10.842, 7.05, 0.941]]}}, "run_times": ["melt and quench on the learned potential PET-MAD-S 1.6 (with VASP's single points, to correct its pressure), 6 runs (99 to 102 atoms): 7,665 to 12,582 s each on 4 vCPUs (AMD EPYC).", "r²SCAN+rVV10 relaxation in VASP, 6 runs (99 to 102 atoms): 1,009 to 4,474 s each on 16 vCPUs (AMD EPYC, Intel Xeon).", "r²SCAN response to a field in VASP, 4 runs (99 to 102 atoms): 2,483 to 4,893 s each on 16 vCPUs (AMD EPYC).", "r²SCAN+rVV10 force constants in VASP, 4 runs (99 to 102 atoms): 597 to 1,165 s each on 16 vCPUs (AMD EPYC).", "r²SCAN+rVV10 elastic constants in VASP, 6 runs (99 to 102 atoms): 964 to 1,824 s each on 16 vCPUs (AMD EPYC, Intel Xeon).", "HSE06 levels in VASP, 4 runs (99 to 102 atoms): 423 to 614 s each on 16 vCPUs (AMD EPYC).", "r²SCAN optical spectrum in VASP, 4 runs (99 to 102 atoms): 723 to 1,559 s each on 16 vCPUs (AMD EPYC)."]}